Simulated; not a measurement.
{"formula": "Li2MoO3(TeO3)", "space_group": "P2_1/c", "property": "band gap", "method": {"name": "HSE06, without phonons or spin–orbit coupling, but for the values that name the coupling", "program": "dft"}, "notes": ["HSE06's band edges were sought on its k-mesh, at points where the ground state's bands lie at or near their edges, and where its own levels pointed to a narrower gap. So a place that symmetry doesn't fix is usually taken from those bands, and is only rough.", "The change that spin–orbit coupling makes to the gap is from HSE06 made self-consistent with it.", "Coordinates of k are in the reciprocal axes of the conventional cell."], "values": {"band_gap_eV": 4.26, "gap_type": "indirect", "valence_top_at": "Γ", "conduction_bottom_at": "near k = (0.07, 0.06, 0.43)", "least_direct_gap_eV": 4.35, "least_direct_gap_at": "Γ", "band_gap_with_spin_orbit_eV": 4.23, "least_direct_gap_with_spin_orbit_eV": 4.31}, "structure": {"cell": {"a": 5.378, "b": 13.071, "c": 8.437, "beta": 124.49}, "sites": [["Li", "4e", 0.0335, 0.0685, 0.2348], ["Li", "4e", 0.2606, 0.1458, 0.0169], ["Mo", "4e", 0.4736, 0.0892, 0.7545], ["Te", "4e", 0.1845, 0.7081, 0.9351], ["O", "4e", 0.1661, 0.055, 0.7675], ["O", "4e", 0.1943, 0.691, 0.71], ["O", "4e", 0.2179, 0.2495, 0.6908], ["O", "4e", 0.3025, 0.0209, 0.1627], ["O", "4e", 0.3107, 0.091, 0.5078], ["O", "4e", 0.3329, 0.6553, 0.4652]], "relaxed_in": "r²SCAN", "starting_structure": "a measured one from the Crystallography Open Database"}, "ground_state": {"method": "r²SCAN", "program": "dft", "energy_above_hull_meV_per_atom": 10, "band_gap_eV": 3.36, "band_gap_with_spin_orbit_eV": 3.34, "magnetic_order": "none"}, "notes_on_the_results": {"on_the_method": {"known_error": "In our tests on 35 oxides of early transition metals to which it gave over 4 eV, HSE06's gap was always wider than the measured one, mostly an edge of absorption, by 1.0 eV on average."}}, "run_times": {"this_property": ["HSE06 single point with band energies (40 atoms, 12 k-points, bands at 7 k-points): 39 s on 16 vCPUs (AMD EPYC).", "HSE06 single point with band energies (40 atoms, 8 k-points, bands at 2 k-points): 27 s on 16 vCPUs (AMD EPYC).", "HSE06+SOC single point with band energies (40 atoms, 8 k-points, bands at 2 k-points): 2.3 min on 32 vCPUs (AMD EPYC).", "Together these used 92 vCPU-minutes."]}}